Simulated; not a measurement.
{"formula": "AgAu2GaTe4", "space_group": "I-42m", "property": "orbital make-up of the electronic states", "method": {"name": "r²SCAN+rVV10, with Löwdin's projections of the states", "program": "our DFT code", "known_error": "In our tests on 61 crystals, our DFT code and VASP agreed within 0.05 eV on a centre and 1 point on a share nine times in ten, but another choice of orbitals often changes a share by 10 to 60% of itself, and typically moves a centre by 0.1 eV, or by 0.3 for an early metal's d and 0.7 for a metal's p."}, "notes": ["Our DFT code projects the states on free atoms' orbitals, made orthogonal by Löwdin's method, and our own script averages over energy, so counts and shares are approximate.", "A shell's centre is the mean energy of the middle 80% of its filled states, over all its element's atoms, and its marks are the means around their 10% and 90% points. Its count includes its share of the bonds, so a formally empty shell has one too.", "Energies are from the Fermi level, and states are counted down to −12 eV, or −17 for Ga 4s, Ga 4p, Te 5s and Te 5p. A shell may have gaps between its marks, so its centre is a mean and needn't be a level. Weight in a distant band can pull a mark far out, and the centre too.", "Densities of states are of both spins, and are converged to about 5%, except beside narrow peaks and in dips. Those at the Fermi level are averaged over about 0.1 eV, so beside a steep edge they take in its tail.", "The rest of the states lies in shells that aren't named, such as most elements' outer s, or in no orbital, as between the atoms. Most metals' empty p shells aren't projected on, so their neighbours' counts and shares take in part of that weight.", "These states are calculated without spin–orbit coupling, which would split Au 5d and Te 5p."], "structure": {"cell": {"a": 6.175, "c": 12.471}, "sites": [["Ag", "2a", 0, 0, 0], ["Au", "4d", 0, 0.5, 0.25], ["Ga", "2b", 0, 0, 0.5], ["Te", "8i", 0.2436, 0.2436, 0.3758]], "relaxed_in": "r²SCAN+rVV10", "starting_structure": "a calculated one from the Alexandria database"}, "values": {"filled_shells": {"Ag 4d": {"electrons_per_atom": 9.8, "centre_eV": -4.33, "lower_mark_eV": -5.1, "upper_mark_eV": -2.7}, "Au 5d": {"electrons_per_atom": 9.7, "centre_eV": -4.2, "lower_mark_eV": -5.2, "upper_mark_eV": -2.0}, "Ga 4s": {"electrons_per_atom": 1.2, "centre_eV": -7.17, "lower_mark_eV": -12.2, "upper_mark_eV": -3.0}, "Ga 4p": {"electrons_per_atom": 1.9, "centre_eV": null, "lower_mark_eV": null, "upper_mark_eV": -1.4}, "Te 5s": {"electrons_per_atom": 1.8, "centre_eV": -11.54, "lower_mark_eV": -12.3, "upper_mark_eV": -6.6}, "Te 5p": {"electrons_per_atom": 4.4, "centre_eV": -3.0, "lower_mark_eV": -5.6, "upper_mark_eV": -0.6}}, "states_at_the_fermi_level_per_eV_per_atom": 0.59, "mean_states_per_eV_per_atom_in_ranges_from_the_fermi_level": {"−1.5 to 0 eV": 0.65, "−0.3 to 0 eV": 0.53, "0 to 0.3 eV": 0.54, "0 to 1.5 eV": 0.17}, "shares_at_the_fermi_level_percent": {"Te 5p": 71, "Au 5d": 17, "Ag 4d": 4, "Ga 4p": 2, "Te 5s": 1, "the rest": 5}, "states_at_the_fermi_level_per_eV_per_atom_of_its_element": {"Ag 4d": 0.2, "Au 5d": 0.39, "Ga 4s": 0.018, "Ga 4p": 0.075, "Te 5s": 0.01, "Te 5p": 0.84}}, "ground_state": {"method": "r²SCAN+rVV10", "program": "our DFT code", "energy_above_hull_meV_per_atom": 101, "magnetic_order": "none"}, "notes_on_the_results": {"notes": ["Part of Ga 4p lies far down, among the s bands, which pull its lower mark down to −11.6 eV, and can pull its centre too, which comes out at −4.97 eV, so neither is given as a value.", "Within 1.5 eV of the Fermi level the density of states, per eV and atom and averaged over about 0.1 eV, is highest (0.85) at the lower end of that range. Unaveraged, it is under 0.002, as in a gap or a very light band, from about +0.87 to +1.42 eV."]}, "run_times": {"this_property": ["Our DFT code, r²SCAN+rVV10 single point with density of states (8 atoms, 7×7×7 k-mesh, 12×12×12 k-mesh for the density of states): 46 s on 16 vCPUs (AMD EPYC)."]}}